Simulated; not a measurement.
{"formula": "LiZnPO4·H2O", "space_group": "Pna2_1", "property": "relaxed structure and formation energy", "method": {"name": "r²SCAN", "program": "dft", "known_error": "On oxides and halides in our tests, it missed measured formation enthalpies by 0.07 eV per atom and volumes by 1% on average. Its competing phases and elements may have used any of our builds. Put on one zero, their energies agreed within 0.13 meV per atom in nine of ten, but about one magnetic run in fifty ended in another state."}, "notes": ["The hull is built from a list of measured and predicted phases of these elements, in the same method. Most of those were relaxed by a learned potential and then loosely by DFT, which in a few left the potential's cell as it was.", "The formation energy leaves out zero-point energy, which matters with so much hydrogen.", "A label such as H1 counts that element's sites, in the structure's order.", "The formation energy is relative to bcc Li, hcp Zn, H₂ molecules, black P (measured enthalpies usually start from red P or else from white P, which lies higher) and O₂ molecules.", "The gap in r²SCAN is typically 20 to 30% too narrow, by our tests."], "structure": {"cell": {"a": 10.789, "b": 7.946, "c": 4.978}, "sites": [["Li", "4a", 0.1906, 0.1881, 0], ["Zn", "4a", 0.1237, 0.3786, 0.4998], ["H", "4a", -0.0168, 1.0039, 0.6118], ["H", "4a", 0.025, 0.8228, 0.5804], ["P", "4a", 0.1636, 0.5942, 0.9964], ["O", "4a", 0.0221, 0.0904, 0.9874], ["O", "4a", 0.0436, 0.6866, 0.9199], ["O", "4a", 0.1613, 0.4142, 0.8773], ["O", "4a", 0.1788, 0.5794, 0.3039], ["O", "4a", 0.2263, 0.1917, 0.3777]], "relaxed_in": "r²SCAN", "before_relaxation": {"source": "a calculated one from the Materials Project", "space_group": "Pna2_1", "cell": {"a": 10.804, "b": 8.165, "c": 5.066}, "sites": [["Li", "4a", 0.184, 0.1869, 0], ["Zn", "4a", 0.1275, 0.3799, 0.4983], ["H", "4a", 0.0007, 0.9732, 0.6316], ["H", "4a", 0.0462, 0.8233, 0.4677], ["P", "4a", 0.1664, 0.59, 0.9962], ["O", "4a", 0.0141, 0.0875, 0.9649], ["O", "4a", 0.0439, 0.6783, 0.9327], ["O", "4a", 0.1668, 0.4136, 0.8757], ["O", "4a", 0.1867, 0.5749, 0.3006], ["O", "4a", 0.2248, 0.1887, 0.3746]]}}, "values": {"formation_energy_eV_per_atom": -1.937, "energy_above_hull_meV_per_atom": 11, "cohesive_energy_eV_per_atom": 4.47, "band_gap_eV": 4.89, "gap_is_direct": false, "least_direct_gap_eV": 4.97, "density_g_per_cm3": 2.88, "volume_Å3_per_atom": 10.67, "magnetic_order": "none", "dimensions_of_bonding": 3, "is_polar": true, "nearest_neighbours_Å": {"H–O": 0.97, "P–O": 1.54, "Li–O": 1.92, "Zn–O": 1.92}, "neighbours": {"Li": "4 O (3 at 1.92 and 1 at 1.98 Å) [LiO₄ tetrahedron, angles 102 to 119°]", "Zn": "4 O at 1.92 to 1.96 Å [ZnO₄ tetrahedron, angles 105 to 116°]", "H1 and H2": "1 O at 0.97 Å, facing 1 O at 2.02 to 2.04 Å (O–H···O 146 to 149°)", "P": "4 O (3 at 1.54 and 1 at 1.55 Å)", "O1": "2 H at 0.97 Å (102° apart) and 1 Li at 1.98 Å", "O2": "1 P at 1.54 Å and 1 Zn at 1.92 Å (P–O–Zn 128°)", "O3, O4 and O5": "1 P at 1.54 to 1.55 Å, 1 Li at 1.92 Å and 1 Zn at 1.94 to 1.96 Å"}, "shortest_distances_of_other_pairs_Å": {"Li–Zn": 3.0}, "lowest_mixture_of_other_formulas": [{"formula": "LiZnPO4", "space_group": "R3", "share_of_atoms": 0.7, "formation_energy_eV_per_atom": -2.335, "structure_is_from": "the Materials Project"}, {"formula": "H2O", "space_group": "Cmc2_1", "share_of_atoms": 0.3, "formation_energy_eV_per_atom": -1.045, "structure_is_from": "the Materials Project"}], "energy_above_that_mixture_meV_per_atom": 11}, "measured": ["Measured: density 2.86 g/cm³ (zeolite ABW type, powder, 298 K, calculated from X-ray cell, X-ray Rietveld refinement).", "Measured on LiZnPH2O5 (Pca21): volume 10.40 Å³/atom (293 K, diffraction)."], "notes_on_the_results": {"notes": ["DFT reaches this structure both by itself and after a learned potential has taken the relaxation's first steps. No distortion of lower symmetry was looked for, except any that an order of spins or orbitals brings, so the crystal may be unstable against one.", "Through its 4 O, Li shares corners with 3 Zn and 3 P. Through its 4 O, Zn shares corners with 3 Li and 4 P. Through its 4 O, P shares corners with 3 Li and 4 Zn.", "Another structure of this formula, a measured one (COD 7028168) in space group Pca2_1, lies 5 meV per atom below the crystal. That structure has a formation energy of −1.942 eV per atom and 10.3 Å³ per atom, and is listed with 80 atoms in its primitive cell. On its own mesh of k-points, that structure's gap is 5.1 eV in r²SCAN.", "The relaxed crystal is itself among the listed phases, one from the Materials Project, and the Materials Project or the COD lists a sample in its space group.", "No moments survive from a start with parallel spins.", "The band gap is indirect, from the zone-boundary point k = (0, 0.5, 0) to Γ. The least direct gap lies at Γ. Here k is in the reciprocal axes of the conventional cell."]}, "run_times": {"relaxation_and_ground_state": ["The learned potential PET-MAD, first guess at the structure, which DFT may not use (40 atoms): 25 s on 4 vCPUs (AMD EPYC).", "r²SCAN single point (40 atoms, 45 k-points, spin-polarised): 37 s on 4 vCPUs (AMD EPYC 9R45).", "r²SCAN single point, 2 runs (40 atoms): 20 s (24 k-points, spin-polarised) and 22 s (96 k-points) on 16 vCPUs.", "r²SCAN relaxation, 2 runs (40 atoms, 45 k-points): 5 s (8 steps) and 6 s (12 steps) on one H100 GPU.", "r²SCAN relaxation (40 atoms, 16 k-points, 6 steps): 10 s on 16 vCPUs (AMD EPYC).", "r²SCAN single point with band energies, 3 runs (40 atoms, 45 k-points): from 43 s (bands at 8 k-points) to 2.0 min (bands at 57 k-points) on 4 vCPUs (Intel Xeon), summing to 3.5 min.", "Together these used 32 vCPU-minutes and 11 s of an H100."]}}